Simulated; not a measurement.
{"property": "capture of carriers at a defect's level", "host": "β-Si₃N₄", "formula": "Si3N4", "space_group": "P6_3/m", "defect": "Si on a site of N next to an interstitial H", "symbol": "Si_N–H_i", "level": "(-1/-2)", "lies_on": "site 2 of N's 2 kinds (3 Si at a mean 1.74 Å in the crystal)", "method": "Every value is calculated by DFT, and not measured, in our plane-wave PAW DFT code. Each is under its method's name: the screened hybrid HSE06; DD-r²SCAN, which is r²SCAN with a share of 1/ε∞ = 0.248 of unscreened exact exchange; the middle-range hybrid HISS; or plain r²SCAN, whose gap is too narrow. The cell has 168 sites, on r²SCAN's lattice, with one mean-value k-point and smooth cutoffs centred on 480 eV (HSE06 and HISS) and 510 eV (DD-r²SCAN and r²SCAN). Each charge's start came from a search of many sites, shapes and spins in r²SCAN and HSE06, on an earlier build. HSE06 relaxed those starts. To find two states that a downhill path joins, one charge's structure is then given the other charge and relaxed. Each method relaxed both states at those spins, and followed each along the line through the minima, with closed shells kept unpolarised. Lower electronic states were searched for at both minima's structures, and not at the other points. The points take a looser SCF tolerance than the default, which moved a test's energy by under 0.2 meV. Where the carrier leaves its orbital on the defect, the difference of the two curves is extended as a straight line. Levels have Kumagai and Oba's correction (Phys. Rev. B 89, 195205), and count from that method's own band edges. The ions beyond the cell are added, as a second vibration that a point charge displaces, to the relaxation energies, Huang–Rhys factors, light, barriers and cross-sections. Cross-sections follow Alkauskas, Yan and Van de Walle (Phys. Rev. B 90, 075202), on each method's anharmonic curves. All take HSE06's electron–phonon coupling with the bands within 26 meV of the edge, uncorrected for the cell's charge, and a point charge's Sommerfeld factor at HSE06's harmonic mean mass. That analysis is by our own code. There is no spin–orbit coupling, dispersion term, vibrational entropy or narrowing of the gap by vibrations.", "lab_check": {"result": "This kind missed most of the marks that were set before it was compared with measurements. Only its levels passed. The figures are HSE06's, mostly for Si, Ge and GaN, and no gate oxide or silicon nitride was checked.", "levels": "Passed in HSE06 and DD-r²SCAN, and missed in the other two. 55 of 57 were found, and missed by 0.13 eV on average (10% of the gap), and by up to 0.67. DD-r²SCAN's missed by 0.13, HISS's by 0.18 and r²SCAN's by 0.28. Differences within a host missed by 0.14 eV, which is 90% of their mean size, though those over 0.2 eV had the right sign in 93% of pairs. The only three in oxides (Ga₂O₃ and ZnO) were all about 0.4 eV too shallow (34 to 71% of their depth). HSE06's gaps of GaN and AlN are 8% too narrow, and the other hybrids' 5 to 16% too wide. Oxides' gaps may be further off.", "relaxation_energies": "Missed. 20 were too large by 0.17 eV on average (53% of the measured mean), as an offset and not a factor, and the other hybrids' were larger still. In GaN about 0.07 eV of that comes from how the measured ones are defined. Changes within a host were good to 28%, and those over 0.1 eV had the right sign in 96% of pairs. Ten phonon energies were 37% too low, largely as they leave out the ions beyond the cell.", "light": "Missed. All 16 energies were too low, by 0.45 eV on average (17%; DD-r²SCAN's missed by 12% and HISS's by 11%) and by up to 1.3 in ZnO, though changes over 0.2 eV within a host all had the right sign. Ten widths in GaN were within 11% on average, but their order was unreliable.", "cross_sections": "Missed badly. 30 of 44 got a value. The 16 that release under three times their relaxation energy were off by a median factor of 10, and by up to 10⁵. The other 14 were off by a median factor of about 6,000, and by up to 10¹⁰ or more, nearly all too low, as were all 7 at attractive centres.", "barriers": "Missed. The cross-sections' own had a value for only 11, which missed by 0.02 eV on average, or as much as their size. Of the 16 classical barriers on the curves, 8 were under 0.1 eV, and the rest were 0.12 to 2.3 eV. So a high barrier or a small cross-section here doesn't show that the real capture is slow."}, "known_error": "A random sample, of 69 levels of 25 defects, was repeated in HSE06 in a cell about twice as large, at one k-point. In gaps over 2 eV the levels moved by 0.3% of the gap on average, the relaxation energies by 1.5% of their mean and the barriers by 5% of theirs. In narrower gaps those were 1.3%, 7% and 27%, the last mostly in a few cases. Cross-sections typically moved under twofold, but at worst by over 10⁵ (in Ge). By the later, fuller set of those repeats, about one in nine distances between the minima, and one in seven Huang–Rhys factors, moved by 10% or more. Searching 26 crossings in all coordinates changed their barriers by about 20% of their mean, and lowered 5 by over 0.1 eV. In a small cell, VASP's HSE06 repeated 172 sums of the two relaxation energies to 0.3% of their mean in the wider gaps, and to 0.5% in the narrower. In one more it ended in another electronic state, and was 55% higher. A barrier that rests on an extended curve is rough. Searching 61 defects again, with three times the random moves, found a lower state at 7 of their 183 stable charges (4%).", "definitions": "Q is the mass-weighted distance along the straight line from the higher charge's minimum (x = 0) to the lower's (x = 1). A charge's relaxation energy is its energy at the other's structure above its own minimum. Its phonon energy is from the cell's curvature along Q about that minimum, and its Huang–Rhys factor counts the phonons in its relaxation. A barrier on the curves is the least classical energy at which the two states meet, with the carrier at its band's edge. Tunnelling or a crossing off the line can make a real activation energy far lower, and a repulsive centre's field adds to it. Marcus's is (released − λ)²/4λ, for the mean relaxation energy λ, where the two are within twofold. A capture is inverted if it releases more than the final charge's relaxation energy. Light's energies are vertical ones, between the level and that band's edge. They're given where they lie in the gap and both charges keep the carrier on the defect, and don't show that it glows. A width is at half height, for a Gaussian. It takes one vibration along the line for all those in the cell, and so is narrower than they would give wherever soft and stiff ones both take part. A cross-section is for direct capture by many phonons alone, into one final structure, and is the coefficient over √(3kT/m), with the density-of-states mass. It leaves out capture through excited or hydrogen-like states, other vibrations, Auger capture and light, so a real one can be far larger. The carrier is taken to be in its band, though many oxides trap holes by themselves. A host's atom between the sites, with an empty site beside it, has sometimes just swung aside by about 1 Å, with its bonds whole. A small v is a vacancy.", "notes_with_values_in_HSE06_unless_they_name_another_method": ["Some of these results are doubtful; see the notes after them."], "band_gap_eV": {"HSE06": 5.77, "DD-r²SCAN": 6.95, "HISS": 6.62, "r²SCAN": 4.99}, "level_above_valence_band_eV": {"HSE06": 4.38, "DD-r²SCAN": 5.16, "HISS": 5.19, "r²SCAN": 3.78}, "distance_between_the_minima_u½Å": {"HSE06": 2.77, "DD-r²SCAN": 2.53, "HISS": 2.49, "r²SCAN": 2.71}, "longest_move_of_an_atom_Å": {"HSE06": 0.39, "DD-r²SCAN": 0.39, "HISS": 0.41, "r²SCAN": 0.38}, "part_of_each_relaxation_energy_from_ions_beyond_the_cell_eV": 0.21, "states": [{"charge": -1, "net_spin_μB": 1, "structure_in_HSE06": "One Si lies between the sites, with 1 H at 1.57 Å, 3 Si at 2.14 to 2.22 Å and 1 N at 2.75 Å. One H lies between the sites, with 1 Si at 1.57 Å. A 3-fold site of N is empty, 1.09 Å from the Si and 2.53 Å from the H. Those two atoms are 1.57 Å apart.", "relaxation_energy_eV": {"HSE06": 1.11, "DD-r²SCAN": 1.09, "HISS": 1.12, "r²SCAN": 1.06}, "phonon_energy_meV": {"HSE06": 32, "DD-r²SCAN": 34, "HISS": 35, "r²SCAN": 32}, "Huang_Rhys_factor": {"HSE06": 30.0, "DD-r²SCAN": 28.0, "HISS": 28.0, "r²SCAN": 28.0}}, {"charge": -2, "net_spin_μB": 0, "structure_in_HSE06": "One Si lies between the sites, with 1 H at 1.60 Å, 4 Si at 2.15 to 2.61 Å and 2 N at 2.69 to 2.79 Å. One H lies between the sites, with 1 Si at 1.60 Å. A 3-fold site of N is empty, 1.46 Å from the Si and 2.83 Å from the H. Those two atoms are 1.60 Å apart.", "relaxation_energy_eV": {"HSE06": 1.06, "DD-r²SCAN": 1.09, "HISS": 1.12, "r²SCAN": 1.02}, "phonon_energy_meV": {"HSE06": 31, "DD-r²SCAN": 35, "HISS": 37, "r²SCAN": 31}, "Huang_Rhys_factor": {"HSE06": 29.0, "DD-r²SCAN": 27.0, "HISS": 26.0, "r²SCAN": 28.0}}], "electron_capture": {"reaction": "Si_N–H_i(-1) + e⁻ → Si_N–H_i(-2)", "centre": "repulsive", "energy_released_eV": {"HSE06": 1.38, "DD-r²SCAN": 1.79, "HISS": 1.44, "r²SCAN": 1.2}, "barrier_on_the_curves_eV": {"HSE06": 0.03, "HISS": 0.03, "r²SCAN": 0.01}, "Marcus's_barrier_eV": {"HSE06": 0.02, "DD-r²SCAN": 0.11, "HISS": 0.02, "r²SCAN": 0.01}, "emitted_light_eV": {"HSE06": 0.32, "DD-r²SCAN": 0.7, "HISS": 0.32, "r²SCAN": 0.18}, "its_width_at_0_K_eV": {"DD-r²SCAN": 0.54}, "absorbed_light_that_frees_the_carrier_eV": {"HSE06": 2.5, "DD-r²SCAN": 2.87, "HISS": 2.56, "r²SCAN": 2.27}, "doubts_on_the_cross_section": "With the coupling at Si_N–H_i(-1) instead, HSE06 gives 7.1e-19 cm².", "direct_multiphonon_cross_section_at_300_K_cm²": {"HSE06": 9.9e-18, "DD-r²SCAN": 9.5e-19, "HISS": 8.2e-18, "r²SCAN": 1.5e-17}, "its_range_among_the_hybrids_in_decades": 1.0, "in_HSE06": {"coupling_eV_per_u½Å": 0.026, "coupling_taken_at": "Si_N–H_i(-2)", "Sommerfeld_factor_at_300_K": 0.0019, "coefficient_at_300_K_cm³_per_s": 1.4e-10, "cross_section_cm²": {"150 K": 1.3e-18, "450 K": 2.5e-17}, "its_activation_energy_near_300_K_eV": 0.07}}, "hole_capture": {"reaction": "Si_N–H_i(-2) + h⁺ → Si_N–H_i(-1)", "centre": "attractive", "energy_released_eV": {"HSE06": 4.38, "DD-r²SCAN": 5.16, "HISS": 5.19, "r²SCAN": 3.78}, "barrier_rests_on_an_extended_curve_in": "HSE06, DD-r²SCAN, HISS and r²SCAN", "barrier_on_the_curves_eV": {"HSE06": "over 2.5", "DD-r²SCAN": "over 2.5", "HISS": "over 2.5"}, "Marcus's_barrier_eV": {"HSE06": 2.49, "DD-r²SCAN": "over 2.5", "HISS": "over 2.5", "r²SCAN": 1.8}, "emitted_light_eV": {"HSE06": 3.27, "DD-r²SCAN": 4.08, "HISS": 4.07, "r²SCAN": 2.72}, "its_width_at_0_K_eV": {"HSE06": 0.54, "DD-r²SCAN": 0.55, "HISS": 0.56, "r²SCAN": 0.53}, "absorbed_light_that_frees_the_carrier_eV": {"HSE06": 5.45, "DD-r²SCAN": 6.25, "HISS": 6.31, "r²SCAN": 4.81}, "doubts_on_the_cross_section": "In HSE06 the capture releases over three times its relaxation energy, where one vibration gives far too little, and other routes usually take over. An attractive centre often captures much faster through its hydrogen-like states.", "direct_multiphonon_cross_section_at_300_K_cm²": {"HSE06": "under 1e-24", "DD-r²SCAN": "under 1e-24", "HISS": "under 1e-24", "r²SCAN": "under 1e-24"}, "in_HSE06": {"coupling_eV_per_u½Å": 0.035, "coupling_taken_at": "Si_N–H_i(-1)", "Sommerfeld_factor_at_300_K": 41.0}}, "agreement_between_methods": {"the_level_lies": {"in the gap's upper half": "HSE06, DD-r²SCAN, HISS and r²SCAN"}, "the_lower_barrier_on_the_curves_is": {"the electron's": "HSE06, DD-r²SCAN, HISS and r²SCAN"}, "the_electron's_capture_is": {"inverted": "HSE06, DD-r²SCAN, HISS and r²SCAN"}, "the_hole's_capture_is": {"inverted": "HSE06, DD-r²SCAN, HISS and r²SCAN"}, "range_of_λ_among_the_hybrids_as_percent_of_its_mean": 3}, "atoms_in_HSE06": {"orbital_that_takes_the_carrier": "By Löwdin's projections at x = 0.5 and one k-point, which can make like atoms differ, it has 26% on Si2 (mostly p), 19% on H1 (mostly s), 19% on Si1 (mostly s) and 5% on Si4 (mostly p), and 2% on the half of the atoms that is furthest from the defect.", "bonds_and_near_distances_that_change_most_Å_from_-1_to_-2": ["Si2–Si1 2.216 → 2.395", "Si4–N1 1.789 → 1.851", "Si2–N3 1.775 → 1.831", "Si2–N2 1.767 → 1.817", "Si5–N5 1.734 → 1.778", "Si4–N4 1.710 → 1.744"], "columns": "atom | place at x = 0, in Å from the defect's middle | move to x = 1, in Å | moments at x = 0 and 1, in μB", "nearest_atoms": ["Si1 | -0.02 0.01 -0.32 | 0.35 0.03 0.14 | 0.25 0.00", "H1 | 1.12 -0.13 0.74 | 0.13 -0.04 0.37 | 0.14 0.00", "Si2 | -1.06 1.10 -1.95 | -0.04 -0.12 0.09 | 0.18 0.00", "Si3 | -1.11 1.15 1.17 | 0.04 -0.04 -0.05 | 0.02 0.00", "Si4 | -0.92 -1.93 -0.43 | 0.03 0.21 -0.03 | 0.04 0.00", "N1 | -0.16 -2.38 1.13 | -0.03 0.00 -0.01 | 0.01 0.00", "Si5 | 1.01 2.64 -0.43 | -0.04 -0.09 -0.01 | 0.04 0.00", "N2 | -2.51 2.12 -1.91 | -0.02 -0.02 -0.02 | 0.03 0.00", "N3 | 0.20 2.34 -1.96 | -0.05 -0.04 -0.01 | 0.02 0.00", "N4 | -2.57 -2.37 -0.43 | 0.04 0.06 0.00 | 0.01 0.00", "N5 | 1.29 4.35 -0.42 | -0.01 -0.05 -0.01 | 0.00 0.00"]}, "curves_in_HSE06": {"columns": "x | Q in u½Å | the cell's energy in eV above its own minimum, of Si_N–H_i(-1) | of Si_N–H_i(-2). Brackets mark a point that the curve leaves out, as one charge's electrons are changing their state there or before it, and a dash one that wasn't obtained.", "points": ["-1.74 | -4.80 | 2.539 | –", "-1.24 | -3.45 | 1.382 | (3.545)", "-0.81 | -2.23 | 0.594 | 2.529", "-0.39 | -1.08 | 0.140 | 1.592", "0.00 | 0.00 | 0.000 | 0.858", "0.25 | 0.69 | 0.058 | 0.492", "0.50 | 1.38 | 0.232 | 0.221", "0.75 | 2.08 | 0.516 | 0.056", "1.00 | 2.77 | 0.905 | 0.000", "1.40 | 3.86 | 1.700 | 0.143", "1.81 | 5.01 | (2.599) | 0.607", "2.22 | 6.14 | – | 1.415", "2.63 | 7.28 | – | 2.621"]}, "host_crystal": {"primitive_cell_Å": ["0.0000 0.0000 -2.9061", "3.8027 -6.5865 0.0000", "-7.6055 0.0000 0.0000"], "supercell_matrix": [[0, 2, 1], [0, 1, -1], [-4, -1, 0]], "nearest_image_Å": 13.2, "means_over_directions_in_r²SCAN": {"optical_permittivity": 4.02, "static_permittivity": 7.75, "mean_longitudinal_optical_phonon_meV": 130}, "masses_of_one_band_and_valley_in_HSE06": {"electron": {"density_of_states": 0.71, "harmonic_mean": 0.47}, "hole": {"density_of_states": 1.0, "harmonic_mean": 0.96}}}, "notes_on_the_results": {"notes_with_values_in_HSE06_unless_they_name_another_method": ["Si_N–H_i(-1) is never the lowest charge (a negative U), by at least 0.50 eV: 0 and -2 are equal at 4.48 eV from the valence band's edge.", "This Si_N–H_i(-2) lies 0.40 eV above the lowest that was found at that charge, and so is metastable. The level between the two charges' lowest states is at 3.98 eV from the valence band's edge.", "In the search for starts this pair at -2 lay above its separated parts at every Fermi level, so there it isn't bound, and would last only while they can't move."]}, "run_times": ["HSE06 relaxation and search for lower electronic states in our DFT code, 4 runs (169 atoms): 17 to 22 s each on one H100.", "HSE06 in our DFT code: both charges' relaxations, the points of both curves, and the searches for lower electronic states (169 atoms): 141 s on one H100.", "HSE06 relaxation of the perfect supercell, and band edges in the primitive cell, in our DFT code (168 atoms): 27 s on one H200.", "HSE06 electron–phonon couplings with the band edges in our DFT code (169 atoms): 104 s on one H100.", "DD-r²SCAN in our DFT code: both charges' relaxations, the points of both curves, and the searches for lower electronic states (169 atoms): 197 s on one H100.", "DD-r²SCAN relaxation of the perfect supercell, and band edges in the primitive cell, in our DFT code (168 atoms): 17 s on one H200.", "HISS in our DFT code: both charges' relaxations, the points of both curves, and the searches for lower electronic states (169 atoms): 178 s on one H100.", "HISS relaxation of the perfect supercell, and band edges in the primitive cell, in our DFT code (168 atoms): 37 s on one H200.", "r²SCAN in our DFT code: both charges' relaxations, the points of both curves, and the searches for lower electronic states (169 atoms): 534 s on 32 vCPUs (AMD EPYC 9755).", "r²SCAN relaxation of the perfect supercell, and band edges in the primitive cell, in our DFT code (168 atoms): 12 s on 32 vCPUs (AMD EPYC)."]}